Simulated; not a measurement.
{"formula": "Ta3Al2N", "space_group": "P4_132", "property": "optical response and colour of a metal", "method": {"name": "r²SCAN", "program": "dft", "known_error": "In our tests on 21 metals, its reflectance near 633 nm missed the measured one by 4 percentage points in the median, but by 19 to 28 in copper, TiN and AuAl₂, and in an earlier test by 38 in VN."}, "notes": ["The spectrum is that of independent particles, without local fields or spin–orbit coupling. The free electrons' damping isn't calculated, but taken as 0.1 eV. The transitions between bands are smeared by 0.1 eV, and their lifetimes, which would smooth peaks and dips, are left out.", "A reflectance is a flat surface's at normal incidence, and the colour is that of its mirror reflection in daylight. They and ε are means over polarisations. The film is free-standing and has that mean ε, and the sunlight is AM1.5G. The sphere is far smaller than the wavelength, and a value for a range is a mean over photon energy.", "The lowest plasmon is taken as the first energy at which ε₁ rises through zero with an ε₂ under 2, or under 5 if that zero is sharp. The strongest peak of energy loss can lie far higher. Over 8 eV ε₁ often grazes zero, so the plasmon can be many eV wide, and another zero could have counted. Its energy hasn't been tested against measurement."], "values": {"unscreened_plasma_energy_of_free_electrons_eV": 2.03, "lowest_plasmon_eV": 20.38, "interband_onset_eV": null, "reflectance_percent": {"450 nm": 47, "550 nm": 54, "633 nm": 55, "650 nm": 55}, "permittivity_at_633_nm": {"ε1": 3.4, "ε2": 25}, "interband_ε2": {"0.5 eV": 106, "0.75 eV": 50, "1 eV": 42, "1.25 eV": 30, "1.5 eV": 22, "2 eV": 24, "3 eV": 16, "5 eV": 10}, "colour_CIELAB": {"L*": 78, "a*": -1, "b*": 6, "C*": 7}, "sunlight_absorbed_by_an_opaque_piece_percent": 43, "daylight_through_a_10_nm_film_percent": 21, "absorption_of_a_small_sphere_in_water_um2_per_um3": {"400 to 700 nm": 13, "700 to 1350 nm": 5.0}, "mean_interband_ε2_from_800_to_2500_nm": 46}, "structure": {"cell": {"a": 7.004}, "sites": [["Ta", "12d", 0.125, 0.2046, 0.4546], ["Al", "8c", 0.0711, 0.0711, 0.0711], ["N", "4a", 0.375, 0.375, 0.375]], "relaxed_in": "r²SCAN", "starting_structure": "a calculated one from the Alexandria database"}, "ground_state": {"method": "r²SCAN", "program": "dft", "energy_above_hull_meV_per_atom": 2, "magnetic_order": "none"}, "notes_on_the_results": {"notes": ["The mean ε₁ first rises through zero at 0.90 eV, but with an ε₂ of 41 that is too damped to count as a plasmon. The lowest zero that is sharp, or has little loss, is the plasmon at 20.38 eV.", "The mean ε₂ of the transitions between bands is already over 1 at 0.3 eV, the lowest energy that is looked at, so no onset is given. A clear window, in which it stays under 1 just above the plasmon, is looked for only where the plasmon lies under 5 eV.", "The absorption of a small sphere of it in water has no strong, clear peak between 0.5 and 5 eV, but rises to 47 μm² per μm³ by 5 eV. The sphere's plasmon needs ε₁ near −3.5 and a small ε₂."]}, "run_times": {"this_property": ["r²SCAN single point with independent-particle optics (24 atoms, 256 k-points, 166 empty bands): 30 min on 4 vCPUs (AMD EPYC)."]}}